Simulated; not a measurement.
{"formula": "Tl4CeY3Se8", "space_group": "R-3m", "property": "electric field gradients and quadrupole couplings", "method": {"name": "r²SCAN+rVV10", "program": "dft", "known_error": "In our tests on 74 crystals, none a known magnet or with a U, 83 quadrupole couplings lay typically 10% from the measured ones, but small ones can be far off, and in four salts with nearly degenerate d orbitals Fe's Mössbauer splittings were mostly 1.6 to 3 times too large."}, "notes": ["The gradients are for atoms at rest. Vzz is the tensor's principal value of largest size. A site's number counts its element's sites in the structure's order.", "Spin–orbit coupling is left out, which can move the gradients at and beside Tl and Ce. In our tests it moved some heavy elements' by next to nothing, and Bi's in Bi₂Se₃ by over half.", "We haven't compared a gradient at Tl1 and Tl2 with measurement, so the known error doesn't cover it.", "The gradients are those of the magnetic state, whose order, uneven filling of the orbitals or slight distortion can give a site a gradient or an asymmetry that the structure's symmetry forbids. Where it makes a site's atoms differ, the largest is given.", "The remaining notes are on the crystal's structure and ground state.", "r²SCAN leaves the 4f electron of trivalent Ce at the Fermi level, which can make an insulator a metal. A partly filled 4f shell has several states in r²SCAN, and a calculation can end in one that is up to 0.1 eV per atom above the lowest.", "r²SCAN+rVV10 can choose the wrong magnetic order, or give one to a crystal that really has none."], "caution": "Some of these results are doubtful; see the notes after them.", "values": {"sites": {"Tl1": {"Vzz_1e21_V_per_m2": -6.43, "asymmetry": 0.0}, "Tl2": {"Vzz_1e21_V_per_m2": -5.61, "asymmetry": 0.07}, "Ce": {"Vzz_1e21_V_per_m2": null}, "Y": {"Vzz_1e21_V_per_m2": 1.08, "asymmetry": 0.5}, "Se1": {"Vzz_1e21_V_per_m2": 1.7, "asymmetry": 0.0, "Vzz_axis": "along c"}, "Se2": {"Vzz_1e21_V_per_m2": -3.24, "asymmetry": 0.89, "Vzz_axis": "at 73° to its shortest bond (to Y)"}}}, "structure": {"cell": {"a": 8.379, "c": 23.026}, "sites": [["Tl", "3a", 0, 0, 0], ["Tl", "9e", 0.5, 0, 0], ["Ce", "3b", 0, 0, 0.5], ["Y", "9d", 0.5, 0, 0.5], ["Se", "6c", 0, 0, 0.2352], ["Se", "18h", 0.1624, 0.8376, 0.0971]], "relaxed_in": "r²SCAN+rVV10", "starting_structure": "a calculated one from the Alexandria database"}, "ground_state": {"method": "r²SCAN+rVV10", "program": "dft", "energy_above_hull_meV_per_atom": 4, "magnetic_order": "ferromagnetic", "kind_of_order_is_decided_in_this_method": false}, "notes_on_the_results": {"notes": ["In 10²¹ V/m², Vzz comes out as +2.56 (asymmetry 0.00) at Ce. That isn't given as a value, since the f shell may be partly filled, and this calculation can't be relied on for which of its orbitals are filled.", "By Löwdin's projections, Se1's p orbital along the axis of Vzz holds 1.55 electrons, and the two across it 1.59 each on average; Se2's p orbital along the axis of Vzz holds 1.57 electrons, and the two across it 1.56 each on average. These counts move charge from anions to cations, so they compare only between sites with like neighbours, and to about 0.03 electron. In our tests an imbalance of under 0.2 electron followed the gradient poorly.", "Where the asymmetry is near 1, Vzz's sign and axis say little.", "The remaining notes are on the crystal's structure and ground state.", "The magnetic order is undecided, since the lowest states are too close to rank with confidence.", "The gap depends on the order: in r²SCAN+rVV10 and on the same k-points, another state, with opposed spins and no net moment, has a gap that is 0.06 eV wider.", "Beside the open 4f shell of trivalent Ce, the gap in r²SCAN+rVV10 usually opens at the 4f levels, and one of this size was typically a third of HSE06's in our tests."]}, "run_times": {"this_property": ["r²SCAN+rVV10 single point with electric field gradients (16 atoms, 128 k-points, spin-polarised): 62 s on 16 vCPUs (Intel Xeon).", "r²SCAN+rVV10 single point (16 atoms, 128 k-points, spin-polarised): 70 s on 16 vCPUs (Intel Xeon).", "Together these used 35 vCPU-minutes."]}}